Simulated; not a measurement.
{"formula": "LaY2Mg3Ir3", "space_group": "Amm2", "property": "relaxed structure and formation energy", "method": {"name": "r²SCAN", "program": "our DFT code", "known_error": "On alloys and other crystals with few anions or none in our tests, it missed measured formation enthalpies by 0.05 eV per atom and volumes by 1.5% on average. Its competing phases and elements may have used any of our builds. Put on one zero, their energies agreed within 0.13 meV per atom in nine of ten, but about one magnetic run in fifty ended in another state."}, "notes": ["A learned potential took the relaxation's first steps, and DFT finished it. No distortion of lower symmetry was looked for, except any that an order of spins or orbitals brings, so the crystal may be unstable against one.", "The values with spin–orbit coupling rest on a further run, with no atom moved. All the others leave it out. In our tests on six compounds, our DFT code and VASP differed by 0.01 eV per atom on average in the coupling's effect on the formation energy.", "The hull is built from a list of measured and predicted phases of these elements, in the same method. Most of those were relaxed by a learned potential and then loosely by DFT, which in a few left the potential's cell as it was.", "In our tests the cohesive energies of 22 transition metals missed by 0.4 eV per atom on average, and a compound carries its elements' errors in proportion.", "The states at the Fermi level are averaged over about 0.1 eV.", "A label such as Mg1 counts that element's sites, in the structure's order.", "Our list of phases has no other structure of this formula, so none was compared."], "structure": {"cell": {"a": 4.11, "b": 12.611, "c": 7.329}, "sites": [["La", "2a", 0, 0, 0], ["Y", "4d", 0, 0.205, 0.3797], ["Mg", "2b", 0.5, 0, 0.3465], ["Mg", "4e", 0.5, 0.1228, 0.7011], ["Ir", "2a", 0, 0, 0.5776], ["Ir", "4e", 0.5, 0.1698, 0.082]], "relaxed_in": "r²SCAN", "before_relaxation": {"source": "a calculated one from the Open Quantum Materials Database", "space_group": "Amm2", "cell": {"a": 4.107, "b": 12.688, "c": 7.379}, "sites": [["La", "2a", 0, 0, 0], ["Y", "4d", 0, 0.2045, 0.3812], ["Mg", "2b", 0.5, 0, 0.3468], ["Mg", "4e", 0.5, 0.1232, 0.7029], ["Ir", "2a", 0, 0, 0.5791], ["Ir", "4e", 0.5, 0.1689, 0.0838]]}}, "values": {"formation_energy_eV_per_atom": -0.68, "energy_above_hull_meV_per_atom": 14, "cohesive_energy_eV_per_atom": 4.98, "band_gap_eV": 0.0, "states_at_fermi_level_per_eV_per_atom": 0.51, "unenhanced_sommerfeld_coefficient_mJ_per_K2_per_mol_of_atoms": 1.21, "density_g_per_cm3": 8.45, "volume_Å3_per_atom": 21.1, "magnetic_order": "none", "formation_energy_with_spin_orbit_eV_per_atom": -0.655, "band_gap_with_spin_orbit_eV": 0.0, "states_at_fermi_level_with_spin_orbit_per_eV_per_atom": 0.53, "dimensions_of_bonding": 3, "is_polar": true, "nearest_neighbours_Å": {"Mg–Ir": 2.66, "Y–Ir": 2.96, "La–Ir": 3.03}, "neighbours": {"La": "5 Ir (4 at 3.03 and 1 at 3.10 Å), 6 Mg (2 at 3.27 and 4 at 3.38 Å) and 4 Y (2 at 3.80 and 2 at 3.82 Å)", "Y": "5 Ir (1 at 2.96, 2 at 2.99 and 2 at 3.03 Å), 6 Mg (2 at 3.26, 2 at 3.29 and 2 at 3.31 Å), 2 La at 3.80 and 3.82 Å and 2 Y at 3.84 Å", "Mg1": "4 Ir (2 at 2.66 and 2 at 2.89 Å), 2 Mg at 3.03 Å, 2 La at 3.27 Å and 4 Y at 3.31 Å", "Mg2": "4 Ir (2 at 2.73, 1 at 2.76 and 1 at 2.85 Å), 2 Mg at 3.03 and 3.10 Å, 4 Y (2 at 3.26 and 2 at 3.29 Å) and 2 La at 3.38 Å", "Ir1": "6 Mg (2 at 2.66 and 4 at 2.73 Å), 2 Y at 2.96 Å and 1 La at 3.10 Å", "Ir2": "3 Mg (1 at 2.76, 1 at 2.85 and 1 at 2.89 Å), 4 Y (2 at 2.99 and 2 at 3.03 Å) and 2 La at 3.03 Å"}, "lowest_mixture_of_other_formulas": [{"formula": "YMgIr", "space_group": "Pnma", "share_of_atoms": 0.667, "formation_energy_eV_per_atom": -0.714, "structure_is_from": "OQMD"}, {"formula": "LaMgIr", "space_group": "Pnma", "share_of_atoms": 0.333, "formation_energy_eV_per_atom": -0.655, "structure_is_from": "Alexandria"}], "energy_above_that_mixture_meV_per_atom": 14}, "notes_on_the_results": {"notes": ["The formation energy is relative to double hcp La, hcp Y (ferromagnetic in r²SCAN, unlike the real metal; the moments lower that metal by about 40 meV per Y atom), hcp Mg and fcc Ir.", "No lower state came from starting with parallel spins."]}, "run_times": {"relaxation_and_ground_state": ["The learned potential PET-MAD, first guess at the structure, which DFT may not use (9 atoms): 17 s on 4 vCPUs (AMD EPYC).", "Our DFT code, r²SCAN single point, 5 runs (9 atoms): from 14 s (180 k-points, light settings) to 30 s (448 k-points) on 4 vCPUs (AMD EPYC), summing to 1.8 min.", "Our DFT code, r²SCAN relaxation (9 atoms, 180 k-points, 5 steps): 8 s on 16 vCPUs (AMD EPYC).", "Our DFT code, r²SCAN single point with band energies (9 atoms, 224 k-points, bands at 211 k-points): 11 s on 16 vCPUs (AMD EPYC).", "Our DFT code, r²SCAN single point with density of states (9 atoms, 96 k-points, 768-point k-mesh for the density of states): 29 s on 4 vCPUs (AMD EPYC).", "Our DFT code, r²SCAN+SOC single point with density of states (9 atoms, 96 k-points, 768-point k-mesh for the density of states): 27 s on 16 vCPUs (AMD EPYC).", "Together these used 23 vCPU-minutes."]}}